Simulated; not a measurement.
{"material": "P4/nmm TaMoN(001) on Im-3m Ra(110)", "family": "joints between two conductors", "design": {"substrate": "Ra", "film": "TaMoN", "fit": 1}, "method": "One abrupt interface between two stoichiometric slabs in vacuum, at 0 K, with the film strained to the substrate. Indices are on the axes of each space group's standard setting. Each crystal was relaxed beforehand in r²SCAN+rVV10 in VASP. The learned potential PET-MAD ranked its faces and endings, and with D3 chose the arrangement, and but for magnetic metals and some other magnets set the film's thinning and inner displacements and each slab's far face, which DFT holds as they are. r²SCAN+rVV10 in our DFT code (PAW, 480 eV, dipole correction) relaxed up to 6 Å on each side of the interface, and the same atoms of each slab alone, for up to three pairs of endings. The values are those of the pair with the highest work of separation less the cost of its two cuts, which is the potential's less what the bare slabs gain in DFT.", "check_against_measurements": {"summary": "The works were compared with published values for 30 pairs. The 6 pairs of solid elements, whose values rest on estimated surface energies, were 0.27 J/m² off (root mean square), but the 24 of a metal on a carbide, nitride or boride, mostly measured as liquid drops and then raised by 28% (the median by which the solid metals' calculated surface energies exceed their liquids' measured surface tensions), were 1.3 J/m² too high on average, and their differences hardly beat predicting none (1.15 against 1.26 J/m²). The work functions of 41 faces, nearly all of elements, were 0.31 eV off, and 0.11 eV too low on average. Works between other compounds, and the distance, are unchecked. About a fifth of the library was added after this comparison: most of its magnets, ordered alloys and semimetals, every crystal of over 24 atoms, and those with Pr, Nd or a noble gas.", "properties": {"work of separation": {"bar": "missed, with an error in a change of 1.18 J/m², against a bar of 0.45 and 1.44 for predicting no change", "least_change_taken_as_resolved": "1.45 J/m²"}, "contact potential": {"bar": "missed, with an error in a change of 0.41 eV, against a bar of 0.30 and 0.82 for predicting no change", "least_change_taken_as_resolved": "0.45 eV"}}}, "warnings": ["Nothing tests how far the two crystals would react in time, or whether this interface could be grown. Other faces, endings or oxygen contents can give very different values."], "substrate": {"formula": "Ra", "space_group": "Im-3m", "lattice_lengths_A": [5.197, 5.197, 5.197], "face": "(110)", "cells_in_the_ending": 1, "outer_planes_before_relaxing": "Ra, Ra at 3.7 Å", "bare_work_function_eV": 2.35}, "film": {"formula": "TaMoN", "space_group": "P4/nmm", "lattice_lengths_A": [3.072, 3.072, 7.81], "face": "(001)", "cells_in_the_ending": 1, "outer_planes_before_relaxing": "N, Ta at 0.3 Å, Mo at 2.2 Å", "on_the_relaxed_bare_face": "each element's outermost atom lies at a depth of 0.0 Å for N, 0.4 Å for Ta and 2.2 Å for Mo", "note": "The lattice lengths are the unstrained crystal's, and the bare levels the strained film's.", "bare_work_function_eV": 2.8}, "fit": "6 cells of TaMoN(001) on 3 of Ra(110), with [110] along [1-1-1], in 57.3 Å² and 84 atoms; the film is strained by +3.6% and −2.3% in the plane and −0.1% along its normal", "values": {"work_of_separation_J_per_m2": 0.94, "shortest_distance_across_A": 2.9, "contact_potential_eV": 0.45}, "standard_errors": {}, "definitions": {"work_of_separation_J_per_m2": "The energy to part the interface into two relaxed slabs, with the film still strained.", "shortest_distance_across_A": "The shortest distance between an atom of the substrate and one of the film.", "contact_potential_eV": "The film's work function less the substrate's, on the bare faces that join."}, "search": ["the learned potential PET-MAD, with D3's dispersion, relaxed 32 placings, and has a work of separation of 0.98 J/m² for this one", "TaMoN ends, before relaxing and in one cell of its face, in N, Ta at 0.3 Å, Mo at 2.2 Å"], "other_endings": [], "bonding": "shortest distance across 2.90 Å (N–Ra, the film's atom first); contacts within 1.17 times their covalent radii and 0.7 Å of both atoms' shortest: N–Ra 5.2 per nm² at 2.90–3.01 Å, Ta–Ra 3.5 per nm² at 3.39–3.49 Å", "structure": {"cell_A": [[4.501, 0.0, 0.0], [0.0, 12.73, 0.0], [0.0, 0.0, 40.96]], "symbols": "Ra Ra Ra Ra Ra Ra Ra Ra Ra Ra Ra Ra N Ta Mo Mo Ta N N Ta Mo Mo Ta N N Ta Mo Mo Ta N N Ta Mo Mo Ta N N Ta Mo Mo Ta N N Ta Mo Mo Ta N N Ta Mo Mo Ta N N Ta Mo Mo Ta N N Ta Mo Mo Ta N N Ta Mo Mo Ta N N Ta Mo Mo Ta N N Ta Mo Mo Ta N", "substrate_atoms": 12, "positions_from_the_learned_potential_A": [[1.56, 2.12, 6.63], [0.0, -0.0, 10.53], [1.26, 2.0, 14.32], [3.58, 12.69, 17.9], [0.06, 6.36, 6.63], [3.0, 4.24, 10.53], [0.32, 6.4, 14.31], [3.25, 4.44, 17.8], [3.06, 10.6, 6.63], [1.5, 8.49, 10.53], [3.23, 10.5, 14.13], [1.46, 8.66, 17.89], [3.45, 10.73, 34.33], [3.45, 0.13, 33.97], [3.45, 10.73, 32.15], [3.45, 0.13, 30.66], [3.45, 10.74, 28.83], [3.45, 0.13, 28.49], [3.45, 10.74, 26.58], [3.45, 0.13, 26.24], [3.45, 10.74, 24.41], [3.45, 0.13, 22.93], [3.46, 10.71, 21.09], [3.46, 0.12, 20.71], [3.45, 2.25, 34.33], [3.45, 4.37, 33.97], [3.45, 2.25, 32.15], [3.45, 4.37, 30.66], [3.45, 2.25, 28.83], [3.45, 4.37, 28.49], [3.45, 2.25, 26.58], [3.45, 4.37, 26.24], [3.45, 2.25, 24.4], [3.44, 4.37, 22.92], [3.45, 2.25, 21.11], [3.44, 4.37, 20.69], [1.2, 0.12, 34.33], [1.2, 2.25, 33.97], [1.2, 0.13, 32.15], [1.19, 2.25, 30.66], [1.2, 0.13, 28.83], [1.2, 2.25, 28.49], [1.2, 0.13, 26.58], [1.2, 2.25, 26.24], [1.2, 0.13, 24.41], [1.2, 2.25, 22.94], [1.21, 0.13, 21.12], [1.2, 2.25, 20.72], [3.45, 6.49, 34.33], [3.45, 8.61, 33.97], [3.45, 6.49, 32.15], [3.45, 8.61, 30.66], [3.45, 6.49, 28.83], [3.45, 8.62, 28.49], [3.45, 6.49, 26.58], [3.45, 8.62, 26.24], [3.45, 6.49, 24.41], [3.44, 8.61, 22.94], [3.45, 6.51, 21.09], [3.44, 8.61, 20.72], [1.2, 4.37, 34.33], [1.2, 6.49, 33.97], [1.2, 4.37, 32.15], [1.19, 6.49, 30.66], [1.2, 4.37, 28.83], [1.2, 6.49, 28.49], [1.2, 4.37, 26.58], [1.2, 6.5, 26.24], [1.2, 4.37, 24.41], [1.2, 6.49, 22.94], [1.19, 4.37, 21.11], [1.2, 6.49, 20.71], [1.2, 8.61, 34.33], [1.2, 10.73, 33.97], [1.2, 8.61, 32.15], [1.19, 10.73, 30.66], [1.2, 8.62, 28.83], [1.2, 10.74, 28.49], [1.2, 8.62, 26.58], [1.2, 10.74, 26.24], [1.2, 8.61, 24.41], [1.2, 10.74, 22.94], [1.19, 8.61, 21.16], [1.2, 10.73, 20.72]], "relaxed_positions_A": [[1.56, 2.12, 6.63], [0.0, 0.0, 10.53], [1.45, 2.11, 14.17], [4.35, 12.78, 17.91], [0.06, 6.36, 6.63], [3.0, 4.24, 10.53], [0.1, 6.4, 14.28], [2.86, 4.14, 17.87], [3.06, 10.6, 6.63], [1.5, 8.49, 10.53], [2.99, 10.62, 14.16], [2.21, 8.46, 17.95], [3.4, 10.72, 34.34], [3.4, 0.12, 33.97], [3.4, 10.72, 32.15], [3.4, 0.12, 30.67], [3.4, 10.73, 28.84], [3.4, 0.12, 28.5], [3.4, 10.73, 26.59], [3.4, 0.12, 26.25], [3.4, 10.73, 24.42], [3.41, 0.12, 22.93], [3.4, 10.72, 21.04], [3.44, 0.12, 20.73], [3.4, 2.24, 34.34], [3.4, 4.36, 33.97], [3.4, 2.24, 32.15], [3.4, 4.36, 30.67], [3.4, 2.24, 28.84], [3.4, 4.36, 28.5], [3.4, 2.24, 26.59], [3.4, 4.36, 26.25], [3.4, 2.24, 24.41], [3.4, 4.36, 22.91], [3.42, 2.23, 21.05], [3.39, 4.36, 20.71], [1.15, 0.12, 34.34], [1.15, 2.24, 33.97], [1.15, 0.12, 32.15], [1.15, 2.24, 30.67], [1.15, 0.12, 28.84], [1.15, 2.24, 28.5], [1.15, 0.12, 26.59], [1.15, 2.24, 26.25], [1.15, 0.12, 24.41], [1.16, 2.24, 22.93], [1.22, 0.12, 21.12], [1.17, 2.24, 20.72], [3.4, 6.48, 34.34], [3.4, 8.6, 33.97], [3.4, 6.48, 32.15], [3.4, 8.6, 30.67], [3.4, 6.49, 28.84], [3.4, 8.61, 28.5], [3.4, 6.49, 26.59], [3.4, 8.61, 26.25], [3.4, 6.48, 24.41], [3.39, 8.61, 22.94], [3.4, 6.49, 21.04], [3.36, 8.6, 20.73], [1.15, 4.36, 34.34], [1.15, 6.48, 33.97], [1.15, 4.36, 32.15], [1.15, 6.48, 30.67], [1.15, 4.36, 28.84], [1.15, 6.49, 28.5], [1.15, 4.36, 26.59], [1.15, 6.49, 26.25], [1.15, 4.36, 24.41], [1.14, 6.48, 22.93], [1.12, 4.37, 21.09], [1.14, 6.5, 20.74], [1.15, 8.6, 34.34], [1.15, 10.73, 33.97], [1.15, 8.6, 32.15], [1.15, 10.73, 30.67], [1.15, 8.61, 28.84], [1.15, 10.73, 28.5], [1.15, 8.61, 26.59], [1.15, 10.73, 26.25], [1.15, 8.61, 24.42], [1.15, 10.73, 22.94], [1.09, 8.61, 21.15], [1.15, 10.73, 20.74]], "largest_force_eV_per_A": 0.064}, "run_times": ["structure search with the learned potential PET-MAD and D3 (84 atoms): 132 s on 16 vCPUs (AMD EPYC).", "r²SCAN+rVV10 relaxation of a slab in our DFT code, 2 runs (12 to 84 atoms): 66 to 3,311 s each on 16 vCPUs (AMD EPYC).", "r²SCAN+rVV10 single point of a slab in our DFT code, 2 runs (12 to 84 atoms): 38 to 1,589 s each on 16 vCPUs (AMD EPYC).", "r²SCAN+rVV10 relaxation of a slab in our DFT code (72 atoms): 122 s on 16 vCPUs (Intel Xeon).", "r²SCAN+rVV10 single point of a slab in our DFT code (72 atoms): 123 s on 16 vCPUs (AMD EPYC)."]}